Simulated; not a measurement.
{"formula": "AgGeNbO5", "space_group": "C2/c", "property": "surface energy and band edges", "of": {"face": "(1 1 -1)", "terminations": ["Ag, with O at 0.70 Å beneath it as cut", "O, with Nb at 0.94 Å beneath it as cut"]}, "method": {"name": "r²SCAN on a slab", "program": "dft"}, "notes": ["The cut isn't flat, but goes round some atoms.", "The cut breaks 11.9 Ag–O (2.40 to 2.76 Å) and 7.2 Nb–O (1.95 to 2.02 Å) bonds per nm², for the two new faces together.", "The slab's two sides differ, so its energy and stress are their means, and any pair of numbers is in the order of the terminations.", "The slab is bare and stoichiometric. A learned potential (PET-OMat) chose its cut.", "The remaining notes are on the crystal's structure and ground state.", "r²SCAN puts Cu's and Ag's filled d levels too high, so such a compound's gap is typically 0.8 to 1.5 eV too narrow, and can close."], "caution": "Some of these results are doubtful; see the notes after them.", "structure": {"cell": {"a": 6.872, "b": 9.044, "c": 7.458, "beta": 114.95}, "sites": [["Ag", "4e", 0, 0.3287, 0.25], ["Ge", "4e", 0, 0.6853, 0.25], ["Nb", "4a", 0, 0, 0], ["O", "4e", 0, 0.0629, 0.25], ["O", "8f", 0.0988, 0.2029, 0.6147], ["O", "8f", 0.1987, 0.4327, 0.9109]], "relaxed_in": "r²SCAN", "starting_structure": "a calculated one from the Alexandria database", "slab": {"atoms": 64, "thickness_A": 20.0, "surface_cell": {"a": 5.68, "b": 7.72, "gamma": 73.0}}}, "values": {"mean_surface_energy_J_per_m2": null, "ionisation_energy_eV": null, "electron_affinity_eV": null}, "ground_state": {"method": "r²SCAN", "program": "dft", "energy_above_hull_meV_per_atom": 25, "magnetic_order": "none"}, "notes_on_the_results": {"notes": ["As cut, the slab has an electric field inside, from a polar cut or from charge that passes between its sides, and it wasn't relaxed. Another termination of this face needn't have one. Such a field tilts a slab's levels, and makes its energy depend on its thickness. So its figures are unreliable, and none is given as a value."], "on_the_method": {"known_error": "None applies, since it gives no value."}}, "run_times": {"this_property": ["The learned potential PET-OMat, first guess at the structure, which DFT may not use (16 atoms): 13 s on 4 vCPUs (AMD EPYC).", "The learned potential PET-OMat, screening and relaxations of candidate slabs, 4 runs (at most 128 atoms): from 3.2 min (1 face) to 23 min (15 faces) on 16 vCPUs (AMD EPYC), summing to 36 min.", "r²SCAN relaxation in a fixed cell, 4 runs (cell with vacuum): from 31 s (64 atoms, 6 k-points, 10 steps) to 84 s (96 atoms, 6 k-points, 12 steps) on 16 vCPUs, summing to 3.5 min.", "r²SCAN single point, 17 runs: from 5 s (32 atoms, 30 k-points) to 9.2 min (128 atoms, 35 k-points, cell with vacuum) on 16 vCPUs, summing to 24 min.", "r²SCAN single point, 3 runs (16 atoms): from 18 s to 24 s (both of those: 60 k-points) on 4 vCPUs (Intel Xeon), summing to 61 s.", "r²SCAN single point with band energies, 2 runs (cell with vacuum): 35 s (64 atoms, 12 k-points, bands at 29 k-points) and 99 s (96 atoms, 9 k-points, bands at 14 k-points) on 16 vCPUs.", "r²SCAN single point with band energies, 2 runs (16 atoms, 45 k-points, bands at 1 k-point): 11 to 13 s each on 4 vCPUs (Intel Xeon).", "HSE06 single point with band energies (16 atoms, 45 k-points, bands at 3 k-points): 16 s on 16 vCPUs (AMD EPYC).", "HSE06 single point, 2 runs (cell with vacuum): 52 s (64 atoms, 4 k-points) and 1.8 min (48 atoms, 6 k-points) on 16 vCPUs.", "Together these used 18 vCPU-hours.", "These runs were for 5 cuts of its faces together."]}}